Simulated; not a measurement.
{"formula": "SrPtAs2", "space_group": "Cmcm", "property": "Bader charges", "method": {"name": "r²SCAN, with Bader's analysis of the density", "program": "our DFT code", "known_error": "In our tests on over 100 crystals, our DFT code's and VASP's mean charges of an element differed by 0.01 e in the median, and by about 0.3 e at most, in perchlorates, where our DFT code's match a calculation with all the electrons."}, "notes": ["Sites are numbered by element in the order of the structure's list, and are given only where an element's atoms differ by 0.05 e or more.", "A Bader charge is not an oxidation state: in a salt it's usually smaller, and in an alloy it also counts how the atoms share the space.", "Our own script averages the atoms' charges, and gives any maximum of the density on a bond between two like atoms of a non-metal or metalloid to those atoms.", "Electrons between the atoms, as in an electride, count as an atom's unless the density has a maximum there.", "The values leave out spin–orbit coupling."], "structure": {"cell": {"a": 4.503, "b": 16.788, "c": 4.677}, "sites": [["Sr", "4c", 0, 0.1055, 0.25], ["Pt", "4c", 0, 0.3151, 0.25], ["As", "4c", 0, 0.4646, 0.25], ["As", "4c", 0, 0.7461, 0.25]], "relaxed_in": "r²SCAN", "starting_structure": "a calculated one from the Alexandria database"}, "values": {"mean_charges_e": {"Sr": 1.45, "Pt": -0.73, "As": -0.36}, "charges_of_unlike_sites_e": {"As1": -0.67, "As2": -0.05}, "mean_basin_volumes_Å3": {"Sr": 18.8, "Pt": 23.0, "As": 23.3}}, "ground_state": {"method": "r²SCAN", "program": "our DFT code", "energy_above_hull_meV_per_atom": 66, "magnetic_order": "none"}, "run_times": {"this_property": ["Our DFT code, r²SCAN single point with Bader charges (8 atoms, 540 k-points): 29 s on 4 vCPUs (AMD EPYC)."]}}